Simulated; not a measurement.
{"title": "Selective deposition: binding and first reactions of Ru(dmbd)(CO)₃ [tricarbonyl(2,3-dimethylbutadiene)ruthenium] on amorphous WO₃ with 4.1 OH per nm² (a model of tungsten's native oxide)", "notation": "A star marks what is bound to the surface. ·H marks a molecule or ligand that has taken up a hydrogen. dmbd is 2,3-dimethylbutadiene and CO is carbonyl.", "series": [{"series": "Selective deposition: Ru(dmbd)(CO)₃ [tricarbonyl(2,3-dimethylbutadiene)ruthenium] on each surface", "what_changes": "the surface"}, {"series": "Selective deposition: each precursor on amorphous WO₃ with 4.1 OH per nm² (a model of tungsten's native oxide)", "what_changes": "the precursor"}], "method": {"slab": "The slab is a free film of fixed area, which a learned potential quenched from the melt, gave three split water molecules on top, and annealed. r²SCAN+rVV10 then relaxed it, and found no lower form in three anneals of 2 ps from 700 K. Its lower part is held, and its back is bare. For this record DFT relaxed all but the 41 held atoms of the slab's 105 (W₂₄H₆O₇₅), in a periodic cell of 13.00 by 13.00 Å at 120° (1.46 nm²) that is 32.5 Å high.", "dft": "Plane-wave PAW DFT, with a cutoff of 540 eV (around which the plane waves fade out), the Γ point alone, Gaussian smearing of 0.01 eV and a dipole correction. Each gas is one molecule in a box, at the same cutoff. Structures were converged on r²SCAN+rVV10's own forces, to 0.03 eV/Å unless a doubt says otherwise, by our optimiser, in which a learned potential only chooses the next point. Each energy is then a single point with a search for lower electronic states, magnetic ones included. The values in HSE06-D3(BJ), optB88-vdW and rev-vdW-DF2 are such single points on r²SCAN+rVV10's structures, and not those methods' own minima or saddles. ωB97M-V was run only where r²SCAN+rVV10 gives the slab a gap of over 1.2 eV in all the states concerned.", "search_for_poses": "Poses of the whole molecule were proposed by the learned potential PET-MAD-S 1.6.0 and another learned potential, from 240 starts and by brief heating. DFT relaxed 6 of the lowest. The bound state is the lowest that stayed whole, of those and of the reactions' own starts, and a lower one may exist.", "search_for_reactions": "The sorts of reaction were chosen by rule, from the molecule's groups and the face's sites. Each was searched with the potential PET-MAD (PET-MAD-S 1.6, learned from r²SCAN without spin), with D3(BJ) added, from many docked starts at a few sites of each kind and from the lowest poses, by climbing from half-made bonds and by driving them. A second search with a learned potential proposed further paths. DFT followed the likeliest paths of the likeliest sorts, going by their tops and by how firmly their products are held. A product is its own path's, and a lower one may lie at another site. A saddle has a negative curvature in DFT, and was followed down on both sides. No barrier was searched for between the gas, the bound state and a path's own start. A lower path, or another reaction altogether, may exist.", "warnings": "The optimiser's points go through the program's interface for dynamics, which can warn of a trajectory's energy whenever the search jumps to an unrelated structure. A real change of electronic state at a given structure shows against its single point, and is then listed as a doubt.", "states": "All of these are r²SCAN+rVV10's, unless a key names another method. An atom's number is its place in the cell, and a bonded neighbour is any atom within about 1.3 times the sum of the covalent radii, which at a saddle can be a mere contact. Energies count from the surface before the step, with any arriving gas far away. An imaginary wavenumber is from DFT's curvature along a direction that the optimiser's model gave, so its size is a lower limit. A slab's gap and edges are those of the whole thin slab at its k-points, surface states and underside included, so they aren't the material's own. Where a molecule has no bound empty level, its LUMO is a state of its box. The dipole is the whole cell's, and is positive where its positive end is on top. Lists of vibrations hold the other atoms still, and so can give a smaller imaginary one. Positions are those of the molecule and the atoms that hold it, with the vacuum along +z."}, "known_errors": ["This method's transition states missed our check against measurements: r²SCAN+rVV10 put 18 of 19, mostly of small molecules on silicon and metals, lower against the gas than experiments do, and was off by 0.38 eV on average (76% of their mean size, or 3.7 decades in a rate at 250 °C), and rev-vdW-DF2 by 0.30 eV (59%). A second check judged r²SCAN+rVV10's mean errors by pass marks that we fixed beforehand. Its measurements are mostly of small molecules, and its desorptions mostly of weakly bound ones, near 200 K. The 55 free-energy barriers to desorption from metals were 22% off, mostly too high, which passes, but is no better than guessing one value for all (rev-vdW-DF2 was 30% off, mostly too low, and misses). Without Au and Ag r²SCAN+rVV10's error is 32%, which would miss. The 31 on bare oxides and graphite were 18% off, which passes (rev-vdW-DF2 was 29% off, and misses). The 20 prefactors of desorption were 1.5 decades off, mostly too high, which only just passes, but is no better than guessing one value for all. The 16 free-energy barriers to a first reaction on metals were 26% off, mostly too low, which misses (rev-vdW-DF2 was 26% off, mostly too low, and misses). The 14 free-energy barriers to a layer's decomposition on metals were 51% off, mostly too high, which misses, and is no better than guessing one value for all (rev-vdW-DF2 was 50% off, and misses). The worst was four times too high, in a perfect layer that left its fragments no free site, and 3 more layers gave no value. The 10 chances that a precursor reacts at a collision were 4.2 decades off, too high in 8, which misses, and is no better than guessing one value for all (rev-vdW-DF2 was 4.0 decades off, too high in 8, and misses). About half of those references are our estimates from the dose that saturates a face, whereas the calculation is for its best site. The 12 chances that H₂ or CH₄ reacts at a collision with a metal were 1.6 decades off, too high in 12, which passes (rev-vdW-DF2 was 1.0 decades off, too high in 10, and passes). The 43 full layers' densities were 27% off, which misses. On metals the outcome was right for 42 of 43 molecules that react on heating, and 18 of 27 that leave whole, which misses. Another 5 of its slowest cases hadn't ended. No rate was checked for a precursor of Mo, Ru or Hf, on a native oxide, or for any precursor on a layer.", "In r²SCAN+rVV10, 39 bound states moved by 0.02 eV on average (1% of the binding), and by 0.2 eV at most. The tops of 34 fastest reactions moved by 0.11 eV (11% of the barrier): four were lower by 0.1 to 0.5 eV, and three were higher, the worst by 0.8 and 1.2 eV. Once a slower reaction's top fell by 0.5 eV, which made it the fastest. Both searches share their potentials and their rules for sites, so they can miss the same path.", "Outside the rates, energies are electronic ones, extrapolated to no smearing, with no zero-point, thermal or entropy terms and no spin–orbit coupling. They hold for this slab and coverage, and the slab's size wasn't varied for this case.", "The face is one ideal slab, without steps, defects or impurities other than any that its description names, and it carries one such molecule in each cell.", "These are calculated steps on ideal slabs, and no forecast of whether or where a film grows, even where the methods agree. A rule that we built on such steps called 22 of 50 published cases of selective deposition rightly (44%), where always saying “no selectivity” gets 25."], "doubts": ["This is one patch of 1.5 nm² of one glass, whose sites differ from each other and from other patches'. All of its W is W(VI), where a real native oxide has lower oxides and the metal beneath it, which can take or give electrons.", "Some of these results are doubtful; see the notes after them."], "binding": {"value": {"quantity": "adsorption energy, which is negative where it binds. With its sign turned it's the barrier to desorption, if none lies in the way of adsorption", "eV": {"r²SCAN+rVV10": -0.84, "HSE06-D3(BJ)": -0.7, "optB88-vdW": -1.0, "rev-vdW-DF2": -0.7}, "agreement": "The slab's 4 methods with dispersion agree on the sign, and span 0.30 eV, or 36% of r²SCAN+rVV10's value."}, "relaxed_poses_above_the_lowest_in_r²SCAN+rVV10_eV": "0.00, 0.05, 0.05, 0.12, 0.18, 0.22. These are the relaxations' own energies, before any search for a lower magnetic state.", "held_by": "2 hydrogen bonds between its O and the face's H", "shortest_distances_Å": {"its O to the face's H": 1.84}, "states": {"the surface alone": {"bonded_neighbours_Å": {"H98": "O97 0.96", "H104": "O103 0.98"}, "bader_charges_e": {"H98": 0.62, "H104": 0.65}, "gap_eV": {"r²SCAN+rVV10": 2.83, "HSE06-D3(BJ)": 3.83}, "band_edges_from_the_vacuum_eV": {"r²SCAN+rVV10": {"highest_filled": -8.19, "lowest_empty": -5.36}, "HSE06-D3(BJ)": {"highest_filled": -8.97, "lowest_empty": -5.14}}, "dipole_e_Å": 0.36}, "the free molecule": {"bonded_neighbours_Å": {"Ru106": "C125 1.91, C123 1.91, C127 1.91, C112 2.20, C107 2.20, C110 2.21, C108 2.21", "O124": "C123 1.15", "O126": "C125 1.15"}, "bader_charges_e": {"Ru106": 0.87, "O124": -1.19, "O126": -1.19}, "homo_lumo_gap_eV": {"r²SCAN+rVV10": 4.22, "HSE06-D3(BJ)": 5.02}}, "the bound molecule": {"bonded_neighbours_Å": {"H98": "O97 0.97", "H104": "O103 0.97", "Ru106": "C123 1.89, C125 1.90, C127 1.92, C107 2.20, C112 2.21, C108 2.23, C110 2.23", "O124": "C123 1.16", "O126": "C125 1.15"}, "bader_charges_e": {"H98": 0.63, "H104": 0.64, "Ru106": 0.88, "O124": -1.23, "O126": -1.21, "sum over the atoms from the gas": 0.03}, "gap_eV": {"r²SCAN+rVV10": 0.92, "HSE06-D3(BJ)": 1.51}, "dipole_e_Å": 0.73}}, "vibrations": {"method": "r²SCAN+rVV10, harmonic, with imaginary wavenumbers written as negative", "moving_atoms": "C9H12O3Ru", "zero_point_energy_less_the_reactants_eV": 0.02, "wavenumbers_per_cm": [3625, 3503, 3192, 3191, 3136, 3124, 3113, 3110, 3089, 3082, 3020, 3018, 2096, 2023, 1963, 1511, 1502, 1492, 1484, 1468, 1464, 1436, 1405, 1395, 1349, 1275, 1203, 1043, 1039, 1018, 999, 998, 946, 932, 926, 921, 822, 790, 771, 733, 728, 623, 596, 577, 537, 515, 511, 494, 479, 470, 465, 451, 447, 433, 398, 385, 358, 331, 322, 208, 191, 181, 168, 125, 114, 103, 96, 87, 65, 57, 51, 35, 29, 17, 16]}, "positions_Å": "O97 0.55 13.10 16.21; H98 0.36 12.25 16.63; O103 1.35 4.54 16.00; H104 0.74 5.11 16.51; Ru106 -0.19 8.72 19.10; C107 0.86 7.83 20.81; C108 1.85 8.41 19.95; C109 2.96 7.59 19.37; C110 1.68 9.80 19.65; C111 2.60 10.54 18.73; C112 0.55 10.45 20.26; H113 0.89 6.75 20.92; H114 0.55 8.35 21.71; H115 2.67 6.54 19.29; H116 3.28 7.92 18.39; H117 3.82 7.64 20.04; H118 2.96 9.94 17.90; H119 3.47 10.89 19.28; H120 2.11 11.43 18.32; H121 0.34 11.45 19.92; H122 0.32 10.27 21.30; C123 -0.30 7.10 18.14; O124 -0.38 6.08 17.59; C125 -0.55 9.81 17.58; O126 -0.72 10.54 16.71; C127 -1.95 8.72 19.87; O128 -2.98 8.74 20.37"}, "notes_on_the_binding": ["HSE06-D3(BJ)'s values are less sure, since the program warned of the surface alone and the bound molecule (dispersion reference change)."], "reactions": [{"sort": "addition of the face's O–H to its dmbd ligand and its Ru", "equation": "O–H* + Ru(dmbd)(CO)₃ → O–Ru(CO)₃(dmbd·H)*", "reacting_bonds": {"where_the_path's_search_began": "at an OH bonded to one W, with that group's own hydrogen", "bonds_to_form": ["H101–C107", "Ru106–O100"], "bonds_to_break": ["O100–H101"], "bonds_free_to_break_or_stay": ["Ru106–C107"]}, "outcome": "Two saddles were found on the path. Another proposed path has a saddle 0.16 eV lower in r²SCAN+rVV10, but was passed over, as its product was poorer or its other stages higher or not found.", "values": [{"quantity": "barrier, from the bound molecule to the highest saddle", "eV": {"r²SCAN+rVV10": 0.75, "HSE06-D3(BJ)": 0.54, "optB88-vdW": 0.85, "rev-vdW-DF2": 0.75}, "agreement": "The slab's 4 methods with dispersion span 0.31 eV, or 41% of r²SCAN+rVV10's value."}, {"quantity": "energy of the highest saddle, from the reactants apart", "eV": {"r²SCAN+rVV10": -0.09, "HSE06-D3(BJ)": -0.16, "optB88-vdW": -0.15, "rev-vdW-DF2": 0.05}, "agreement": "The slab's 4 methods with dispersion disagree on the sign, and span 0.21 eV, about a value near zero."}, {"quantity": "reaction energy with all the products on the surface, from the reactants apart", "eV": {"r²SCAN+rVV10": -0.98, "HSE06-D3(BJ)": -0.85, "optB88-vdW": -1.02, "rev-vdW-DF2": -0.7}, "agreement": "The slab's 4 methods with dispersion agree on the sign, and span 0.32 eV, or 33% of r²SCAN+rVV10's value."}], "notes": ["HSE06-D3(BJ)'s values are less sure, since the program warned of the surface before the step, the path's start, saddle 1, intermediate 1, saddle 2 and the path's end (dispersion reference change)."], "states": [{"state": "the path's start", "is": "a minimum", "energy_eV": -0.49, "lengths_Å": {"H101–C107": 2.12, "Ru106–O100": 3.59, "O100–H101": 0.99, "Ru106–C107": 2.22}, "bonded_neighbours_Å": {"O100": "H101 0.99, W45 1.88", "H101": "O100 0.99", "Ru106": "C125 1.91, C127 1.92, C123 1.92, C108 2.21, C112 2.21, C110 2.22, C107 2.22", "C107": "H113 1.09, H114 1.09, C108 1.45, Ru106 2.22"}, "bader_charges_e": {"O100": -1.16, "H101": 0.61, "Ru106": 0.85, "C107": -0.23, "sum over the atoms from the gas": 0.08}, "gap_eV": {"r²SCAN+rVV10": 1.18, "HSE06-D3(BJ)": 1.79}, "dipole_e_Å": 0.81}, {"state": "saddle 1", "is": "a saddle", "energy_eV": -0.09, "lengths_Å": {"H101–C107": 1.4, "Ru106–O100": 3.19, "O100–H101": 1.32, "Ru106–C107": 2.3}, "angles_deg": {"O100–H101–C107": 149, "Ru106–C107–H101": 66, "H101–O100–Ru106": 30, "C107–Ru106–O100": 54}, "imaginary_wavenumber_per_cm": 1146, "bonded_neighbours_Å": {"O100": "W45 1.81", "H101": "C107 1.40", "Ru106": "C125 1.88, C123 1.94, C127 1.94, C108 2.17, C112 2.22, C110 2.23, C107 2.30", "C107": "H113 1.09, H114 1.09, H101 1.40, C108 1.48, Ru106 2.30"}, "bader_charges_e": {"O100": -1.07, "H101": 0.38, "Ru106": 0.92, "C107": -0.29, "sum over the atoms from the gas": 0.43}, "gap_eV": {"r²SCAN+rVV10": 2.32, "HSE06-D3(BJ)": 2.99}, "dipole_e_Å": 1.47}, {"state": "intermediate 1", "is": "a minimum", "energy_eV": -0.5, "lengths_Å": {"H101–C107": 1.16, "Ru106–O100": 3.7, "O100–H101": 2.48, "Ru106–C107": 2.4}, "bonded_neighbours_Å": {"O100": "W45 1.75", "H101": "C107 1.16, Ru106 1.95", "Ru106": "C125 1.85, C123 1.95, C127 1.95, C108 2.19, C112 2.21, C110 2.24, C107 2.40, H101 1.95", "C107": "H113 1.09, H114 1.09, H101 1.16, C108 1.50, Ru106 2.40"}, "bader_charges_e": {"O100": -1.02, "H101": 0.0, "Ru106": 0.94, "C107": -0.07, "sum over the atoms from the gas": 0.93}, "gap_eV": {"r²SCAN+rVV10": 2.78, "HSE06-D3(BJ)": 3.74}, "dipole_e_Å": 1.78, "other_bonds_since_the_reactants": "H101–Ru106 formed"}, {"state": "saddle 2", "is": "a saddle", "energy_eV": -0.35, "lengths_Å": {"H101–C107": 1.11, "Ru106–O100": 2.91, "O100–H101": 2.12, "Ru106–C107": 2.71}, "angles_deg": {"O100–H101–C107": 173, "Ru106–C107–H101": 61, "H101–O100–Ru106": 54, "C107–Ru106–O100": 70}, "imaginary_wavenumber_per_cm": 73, "bonded_neighbours_Å": {"O100": "W45 1.78", "H101": "C107 1.11", "Ru106": "C125 1.81, C123 1.96, C127 1.97, C112 2.20, C108 2.23, C110 2.24", "C107": "H113 1.09, H114 1.09, H101 1.11, C108 1.51"}, "bader_charges_e": {"O100": -1.05, "H101": 0.04, "Ru106": 0.97, "C107": -0.03, "sum over the atoms from the gas": 0.85}, "gap_eV": {"r²SCAN+rVV10": 2.69, "HSE06-D3(BJ)": 3.44}, "dipole_e_Å": 1.67}, {"state": "the path's end", "is": "a minimum", "energy_eV": -0.98, "lengths_Å": {"H101–C107": 1.08, "Ru106–O100": 2.18, "O100–H101": 2.48, "Ru106–C107": 3.14}, "bonded_neighbours_Å": {"O100": "W45 1.81, Ru106 2.18", "H101": "C107 1.08", "Ru106": "C125 1.84, C127 1.95, C123 1.95, C112 2.22, C110 2.26, C108 2.32, O100 2.18", "C107": "H101 1.08, H113 1.09, H114 1.10, C108 1.51"}, "bader_charges_e": {"O100": -1.07, "H101": 0.04, "Ru106": 1.03, "C107": 0.04, "sum over the atoms from the gas": 0.76}, "gap_eV": {"r²SCAN+rVV10": 2.2, "HSE06-D3(BJ)": 2.86}, "dipole_e_Å": 1.3}], "vibrations_at_its_top": {"method": "r²SCAN+rVV10, harmonic, with imaginary wavenumbers written as negative", "moving_atoms": "C9H11O4Ru", "zero_point_energy_less_the_reactants_eV": -0.1, "wavenumbers_per_cm": [3209, 3151, 3137, 3128, 3122, 3098, 3096, 3030, 3030, 3023, 2144, 2093, 2060, 1511, 1508, 1492, 1475, 1468, 1465, 1438, 1411, 1404, 1374, 1350, 1299, 1242, 1192, 1055, 1048, 1035, 1008, 1003, 953, 949, 927, 826, 811, 753, 731, 626, 594, 578, 535, 529, 509, 490, 479, 476, 458, 455, 436, 431, 409, 398, 366, 353, 329, 265, 214, 202, 165, 160, 119, 110, 97, 96, 84, 82, 61, 55, 55, 31, 19, 14, -1143]}, "positions_Å": {"saddle 1": "W45 6.12 5.42 15.47; O100 7.25 4.50 16.54; H101 7.77 5.16 17.56; Ru106 7.22 5.30 19.63; C107 8.73 6.03 18.06; C108 9.08 6.42 19.45; C109 9.34 7.85 19.78; C110 9.33 5.34 20.34; C111 9.75 5.56 21.76; C112 9.02 4.03 19.87; H113 8.52 6.89 17.43; H114 9.46 5.35 17.60; H115 10.36 8.11 19.50; H116 8.69 8.51 19.20; H117 9.21 8.07 20.84; H118 9.32 6.46 22.20; H119 10.84 5.67 21.79; H120 9.49 4.71 22.39; H121 9.03 3.23 20.60; H122 9.27 3.73 18.86; C123 6.03 6.79 19.31; O124 5.34 7.69 19.18; C125 6.59 5.14 21.39; O126 6.26 5.06 22.48; C127 6.05 3.87 19.02; O128 5.39 3.00 18.72", "the path's end": "W45 6.10 5.44 15.49; O100 6.99 4.53 16.77; H101 9.25 5.41 17.34; Ru106 6.53 4.52 18.90; C107 8.93 6.28 17.90; C108 8.32 5.95 19.24; C109 8.10 7.18 20.08; C110 8.57 4.69 19.86; C111 8.77 4.58 21.35; C112 8.48 3.50 19.10; H113 8.25 6.88 17.29; H114 9.81 6.91 18.09; H115 9.06 7.56 20.45; H116 7.66 7.97 19.47; H117 7.46 7.01 20.94; H118 8.25 5.34 21.93; H119 9.84 4.71 21.54; H120 8.49 3.59 21.72; H121 8.58 2.55 19.61; H122 8.78 3.50 18.06; C123 5.23 5.97 18.74; O124 4.47 6.81 18.83; C125 5.98 4.37 20.65; O126 5.59 4.27 21.73; C127 5.35 3.03 18.44; O128 4.64 2.18 18.23"}}, {"sort": "loss of its CO to the gas", "equation": "Ru(dmbd)(CO)₃ → Ru(dmbd)(CO)₂* + CO", "reacting_bonds": {"where_the_path's_search_began": "at an O atom bonded to one W", "bonds_to_form": ["Ru106–O78"], "bonds_to_break": ["Ru106–C125"]}, "outcome": "One saddle was found on the path. Another proposed path has a saddle 0.90 eV lower in r²SCAN+rVV10, but was passed over, as its product was poorer or its other stages higher or not found.", "values": [{"quantity": "barrier, from the bound molecule to the highest saddle", "eV": {"r²SCAN+rVV10": 1.6, "HSE06-D3(BJ)": 1.53, "optB88-vdW": 1.54, "rev-vdW-DF2": 1.63}, "agreement": "The slab's 4 methods with dispersion span 0.10 eV, or 6% of r²SCAN+rVV10's value."}, {"quantity": "energy of the highest saddle, from the reactants apart", "eV": {"r²SCAN+rVV10": 0.76, "HSE06-D3(BJ)": 0.82, "optB88-vdW": 0.54, "rev-vdW-DF2": 0.93}, "agreement": "The slab's 4 methods with dispersion agree on the sign, and span 0.39 eV, or 51% of r²SCAN+rVV10's value."}, {"quantity": "reaction energy with all the products on the surface, from the reactants apart", "eV": {"r²SCAN+rVV10": 0.68, "HSE06-D3(BJ)": 0.68, "optB88-vdW": 0.47, "rev-vdW-DF2": 0.87}, "agreement": "The slab's 4 methods with dispersion agree on the sign, and span 0.40 eV, or 59% of r²SCAN+rVV10's value."}, {"quantity": "reaction energy with the by-product in the gas, from the reactants apart", "eV": {"r²SCAN+rVV10": 0.84, "HSE06-D3(BJ)": 0.82, "optB88-vdW": 0.64, "rev-vdW-DF2": 0.95}, "agreement": "The slab's 4 methods with dispersion agree on the sign, and span 0.31 eV, or 37% of r²SCAN+rVV10's value."}, {"quantity": "desorption energy of the by-product, which includes the surface's relaxation afterwards, with no barrier searched for", "eV": {"r²SCAN+rVV10": 0.16, "HSE06-D3(BJ)": 0.14, "optB88-vdW": 0.17, "rev-vdW-DF2": 0.08}, "agreement": "The slab's 4 methods with dispersion agree on the sign, and span 0.09 eV, or 56% of r²SCAN+rVV10's value."}], "notes": ["HSE06-D3(BJ)'s values are less sure, since the program warned of the surface before the step, the path's start, the saddle, the path's end and the surface after the step (dispersion reference change)."], "states": [{"state": "the saddle", "is": "a saddle", "energy_eV": 0.76, "lengths_Å": {"Ru106–O78": 2.45, "Ru106–C125": 2.63}, "angles_deg": {"C125–Ru106–O78": 69}, "imaginary_wavenumber_per_cm": 86, "bonded_neighbours_Å": {"O78": "W41 1.75", "Ru106": "C123 1.85, C127 1.89, C107 2.11, C112 2.24, C108 2.24, C110 2.31", "C125": "O126 1.13"}, "bader_charges_e": {"O78": -0.95, "Ru106": 0.89, "C125": 1.12}, "gap_eV": {"r²SCAN+rVV10": 0.2, "HSE06-D3(BJ)": 0.61}, "dipole_e_Å": 0.77}, {"state": "the path's end", "is": "a minimum", "energy_eV": 0.68, "lengths_Å": {"Ru106–O78": 2.25, "Ru106–C125": 3.44}, "bonded_neighbours_Å": {"O78": "W41 1.75, Ru106 2.25", "Ru106": "C123 1.85, C127 1.89, C107 2.11, C112 2.22, C108 2.23, C110 2.28, O78 2.25", "C125": "O126 1.13"}, "bader_charges_e": {"O78": -0.97, "Ru106": 0.9, "C125": 1.19}, "gap_eV": {"r²SCAN+rVV10": 0.43, "HSE06-D3(BJ)": 0.89}, "dipole_e_Å": 0.7}, {"state": "the surface after the step", "is": "a minimum", "lengths_Å": {"Ru106–O78": 2.22}, "bonded_neighbours_Å": {"O78": "W41 1.75, Ru106 2.22", "Ru106": "C123 1.85, C127 1.90, C107 2.12, C108 2.19, C112 2.24, C110 2.26, O78 2.22"}, "bader_charges_e": {"O78": -0.97, "Ru106": 0.89}, "gap_eV": {"r²SCAN+rVV10": 0.45, "HSE06-D3(BJ)": 0.92}, "band_edges_from_the_vacuum_eV": {"r²SCAN+rVV10": {"highest_filled": -5.46, "lowest_empty": -5.01}, "HSE06-D3(BJ)": {"highest_filled": -5.84, "lowest_empty": -4.93}}, "dipole_e_Å": 0.64}]}, {"sort": "scission of one of its C–H bonds", "equation": "Ru(dmbd)(CO)₃ → C₉H₉O₃Ru* + H*, by C–H scission", "reacting_bonds": {"where_the_path's_search_began": "at a C bonded to one C, two H and one Ru, with the molecule's H brought to an O atom bonded to two W, and its C to a W atom bonded to four O, across the bond between those", "bonds_to_form": ["H113–O18", "C107–W29"], "bonds_to_break": ["C107–H113"], "bonds_free_to_break_or_stay": ["O18–W29"]}, "outcome": "One saddle was found on the path.", "values": [{"quantity": "barrier, from the bound molecule to the highest saddle", "eV": {"r²SCAN+rVV10": 2.01, "HSE06-D3(BJ)": 1.82, "optB88-vdW": 2.13, "rev-vdW-DF2": 1.99}, "agreement": "The slab's 4 methods with dispersion span 0.31 eV, or 15% of r²SCAN+rVV10's value."}, {"quantity": "energy of the highest saddle, from the reactants apart", "eV": {"r²SCAN+rVV10": 1.17, "HSE06-D3(BJ)": 1.12, "optB88-vdW": 1.13, "rev-vdW-DF2": 1.29}, "agreement": "The slab's 4 methods with dispersion agree on the sign, and span 0.17 eV, or 15% of r²SCAN+rVV10's value."}, {"quantity": "reaction energy with all the products on the surface, from the reactants apart", "eV": {"r²SCAN+rVV10": 0.67, "HSE06-D3(BJ)": 0.68, "optB88-vdW": 0.62, "rev-vdW-DF2": 0.82}, "agreement": "The slab's 4 methods with dispersion agree on the sign, and span 0.20 eV, or 30% of r²SCAN+rVV10's value."}], "notes": ["HSE06-D3(BJ)'s values are less sure, since the program warned of the surface before the step, the path's start, the saddle and the path's end (dispersion reference change)."], "states": [{"state": "the saddle", "is": "a saddle", "energy_eV": 1.17, "lengths_Å": {"H113–O18": 1.27, "C107–W29": 2.19, "C107–H113": 1.37, "O18–W29": 2.17}, "angles_deg": {"C107–H113–O18": 137, "W29–O18–H113": 78, "H113–C107–W29": 75, "O18–W29–C107": 69}, "imaginary_wavenumber_per_cm": 1208, "bonded_neighbours_Å": {"O18": "W17 1.93, W29 2.17", "W29": "O74 1.71, O63 1.77, O26 1.86, O18 2.17, C107 2.19", "C107": "H114 1.10, H113 1.37, C108 1.46, W29 2.19, Ru106 2.25", "H113": "C107 1.37"}, "bader_charges_e": {"O18": -1.18, "W29": 2.85, "C107": -0.64, "H113": 0.42, "sum over the atoms from the gas": 0.32}, "gap_eV": {"r²SCAN+rVV10": 2.16, "HSE06-D3(BJ)": 2.86}, "dipole_e_Å": 1.41}, {"state": "the path's end", "is": "a minimum", "energy_eV": 0.67, "lengths_Å": {"H113–O18": 0.98, "C107–W29": 2.12, "C107–H113": 2.12, "O18–W29": 2.3}, "bonded_neighbours_Å": {"O18": "H113 0.98, W17 2.03, W29 2.30", "W29": "O74 1.71, O63 1.78, O26 1.85, O18 2.30, C107 2.12", "C107": "H114 1.10, C108 1.45, W29 2.12, Ru106 2.23", "H113": "O18 0.98"}, "bader_charges_e": {"O18": -1.22, "W29": 2.82, "C107": -0.59, "H113": 0.58, "sum over the atoms from the gas": 0.32}, "gap_eV": {"r²SCAN+rVV10": 1.61, "HSE06-D3(BJ)": 2.26}, "dipole_e_Å": 1.12}]}], "rates": {"about": "Rates are by transition-state theory, from each named method's energies on r²SCAN+rVV10's structures, with a value for each temperature. The spread is the range of the methods' logarithms. rev-vdW-DF2 and optB88-vdW are close kin, so their agreement shows little. Gases are ideal, with their translation, rigid rotation, symmetry number and spin. Calculated vibrations are r²SCAN+rVV10's harmonic ones, of the whole molecule and of the surface's light atoms that it engages. A small imaginary one counts as real, and any under 50 cm⁻¹ is raised to that. Estimated vibrations come from a rule of ours, which turns a gas's rigid motions into soft vibrations and is fitted to calculated ones, so their prefactors are only typical ones. On 919 calculated states, most of them outside that fit, it misses the free energy's thermal part by 12% on average (about 13-fold in a rate at 280 °C), and by far more with bulky ligands, so it's shifted to match a like calculated state where there is one. Every site is taken to cover 0.2 nm², to match the calculated one, to ignore its neighbours and to trap each molecule that strikes it while it's empty. Desorption follows from that by detailed balance. “At once” marks a constant over kT/h, about 10¹³ s⁻¹, where this theory fails and no spread is given. A reaction's rate is how fast an unreacted site is converted for good, if that were its only reaction. A product can fall back until its by-product leaves, or until a further step uses it up, which is assumed to take a second. Only the time that a site spends unreacted is counted, so a rate can exceed that step's. The rate includes the wait for a molecule, so it can't exceed the collisions, and methods that all reach that limit may still differ on the barrier. Tunnelling, other conformers and a weakly bound molecule's free gliding are left out, so the spread isn't the whole error. These are single steps on an ideal face, and not rates of growth.", "celsius": [150, 250, 350, 450], "gas_pressure_Pa": 10, "log10_collisions_with_a_site_per_second": [4.2, 4.1, 4.1, 4.1], "the_whole_molecule": {"vibrations": "calculated", "entropy_of_adsorption_J_per_mol_K_at_250_C_and_1_bar": -198, "desorption": {"log10_prefactor_per_second_at_250_C": 18.3, "arrhenius_activation_energy_eV_at_250_C": {"r²SCAN+rVV10": 0.73, "rev-vdW-DF2": 0.59, "optB88-vdW": 0.89, "HSE06-D3(BJ)": 0.59}, "log10_rate_constant_per_second": {"r²SCAN+rVV10": [9.6, 11.3, 12.4, 13.1], "rev-vdW-DF2": [11.2, 12.6, "at once", "at once"], "optB88-vdW": [7.7, 9.7, 11.1, 12.0], "HSE06-D3(BJ)": [11.2, 12.6, "at once", "at once"], "spread": [3.5, 2.9, null, null]}}, "log10_share_of_sites_taken_if_it_did_not_react": {"r²SCAN+rVV10": [-5.4, -7.1, -8.3, -9.1], "rev-vdW-DF2": [-7.0, -8.5, -9.4, -10.0], "optB88-vdW": [-3.5, -5.6, -7.0, -8.0], "HSE06-D3(BJ)": [-7.0, -8.4, -9.4, -10.0], "spread": [3.5, 2.9, 2.4, 2.0]}}, "reactions": [{"equation": "O–H* + Ru(dmbd)(CO)₃ → O–Ru(CO)₃(dmbd·H)*", "note": "By r²SCAN+rVV10 at 150 °C its product mostly falls back, so its rate rests on the assumed further step, and would be higher if that is quicker.", "vibrations": "calculated", "over_its_transition_state_from_the_bound_molecule": {"log10_prefactor_per_second_at_250_C": 12.8, "arrhenius_activation_energy_eV_at_250_C": {"r²SCAN+rVV10": 0.64, "rev-vdW-DF2": 0.64, "optB88-vdW": 0.75, "HSE06-D3(BJ)": 0.44}, "log10_rate_constant_per_second": {"r²SCAN+rVV10": [5.2, 6.6, 7.6, 8.3], "rev-vdW-DF2": [5.2, 6.6, 7.6, 8.3], "optB88-vdW": [3.9, 5.6, 6.8, 7.6], "HSE06-D3(BJ)": [7.6, 8.6, 9.2, 9.7], "spread": [3.7, 3.0, 2.4, 2.1]}}, "log10_reverse_rate_constant_per_second": {"r²SCAN+rVV10": [4.7, 6.4, 7.5, 8.4], "rev-vdW-DF2": [6.4, 7.8, 8.7, 9.4], "optB88-vdW": [4.9, 6.5, 7.7, 8.5], "HSE06-D3(BJ)": [7.1, 8.3, 9.2, 9.8], "spread": [2.4, 1.9, 1.7, 1.4]}, "log10_rate_of_first_reaching_its_product_per_site_per_second": {"r²SCAN+rVV10": [-0.2, -0.5, -0.6, -0.7], "rev-vdW-DF2": [-1.9, -1.8, -1.8, -1.7], "optB88-vdW": [0.4, 0.0, -0.2, -0.4], "HSE06-D3(BJ)": [0.6, 0.1, -0.1, -0.3], "spread": [2.5, 1.9, 1.7, 1.4]}, "log10_rate_per_site_per_second_if_it_were_the_only_reaction": {"r²SCAN+rVV10": [-4.9, -6.9, -8.2, -9.1], "rev-vdW-DF2": [-8.3, -9.6, -10.5, -11.1], "optB88-vdW": [-4.5, -6.5, -7.9, -8.9], "HSE06-D3(BJ)": [-6.5, -8.2, -9.3, -10.1], "spread": [3.8, 3.1, 2.6, 2.2]}}, {"equation": "Ru(dmbd)(CO)₃ → Ru(dmbd)(CO)₂* + CO", "vibrations": "calculated", "over_its_transition_state_from_the_bound_molecule": {"log10_prefactor_per_second_at_250_C": 13.5, "arrhenius_activation_energy_eV_at_250_C": {"r²SCAN+rVV10": 1.58, "rev-vdW-DF2": 1.6, "optB88-vdW": 1.52, "HSE06-D3(BJ)": 1.5}, "log10_rate_constant_per_second": {"r²SCAN+rVV10": [-5.4, -1.8, 0.7, 2.4], "rev-vdW-DF2": [-5.7, -2.0, 0.5, 2.3], "optB88-vdW": [-4.6, -1.2, 1.2, 2.9], "HSE06-D3(BJ)": [-4.4, -1.0, 1.3, 3.0], "spread": [1.3, 1.0, 0.8, 0.7]}}, "log10_reverse_rate_constant_per_second": {"r²SCAN+rVV10": [11.1, 11.3, 11.5, 11.6], "rev-vdW-DF2": [11.4, 11.6, 11.7, 11.7], "optB88-vdW": [11.3, 11.4, 11.5, 11.6], "HSE06-D3(BJ)": [10.5, 10.8, 11.0, 11.2], "spread": [0.9, 0.8, 0.7, 0.5]}, "desorption_of_its_by_product": "at once", "log10_chance_that_a_colliding_molecule_reacts_before_it_leaves": {"r²SCAN+rVV10": [-14.9, -13.0, -11.7, -10.7], "rev-vdW-DF2": [-16.9, -14.6, -13.0, -11.8], "optB88-vdW": [-12.3, -10.9, -9.9, -9.2], "HSE06-D3(BJ)": [-15.6, -13.6, -12.2, -11.1], "spread": [4.6, 3.7, 3.1, 2.6]}, "log10_rate_per_site_per_second_if_it_were_the_only_reaction": {"r²SCAN+rVV10": [-10.8, -8.9, -7.6, -6.6], "rev-vdW-DF2": [-12.7, -10.5, -8.9, -7.8], "optB88-vdW": [-8.1, -6.8, -5.8, -5.1], "HSE06-D3(BJ)": [-11.4, -9.4, -8.1, -7.0], "spread": [4.6, 3.7, 3.1, 2.7]}}, {"equation": "Ru(dmbd)(CO)₃ → C₉H₉O₃Ru* + H*, by C–H scission", "note": "By r²SCAN+rVV10 at 150 °C its product mostly falls back, so its rate rests on the assumed further step, and would be higher if that is quicker.", "vibrations": "calculated and estimated", "over_its_transition_state_from_the_bound_molecule": {"log10_prefactor_per_second_at_250_C": 12.8, "log10_rate_constant_per_second": {"r²SCAN+rVV10": [-9.9, -5.5, -2.6, -0.5], "rev-vdW-DF2": [-9.6, -5.4, -2.4, -0.3], "optB88-vdW": [-11.3, -6.7, -3.5, -1.3], "HSE06-D3(BJ)": [-7.7, -3.7, -1.1, 0.8], "spread": [3.6, 3.0, 2.4, 2.1]}}, "log10_rate_per_site_per_second_if_it_were_the_only_reaction": {"r²SCAN+rVV10": [-24.5, -22.8, -21.5, -20.6], "rev-vdW-DF2": [-26.4, -24.2, -22.8, -21.7], "optB88-vdW": [-24.0, -22.3, -21.2, -20.3], "HSE06-D3(BJ)": [-24.7, -22.9, -21.7, -20.7], "spread": [2.4, 1.9, 1.6, 1.4]}}]}, "notes_on_the_results": {"doubts": ["D3's coefficients for W switch near these structures, by a step of about 0.13 eV for each such atom, so HSE06-D3(BJ)'s values are less sure."]}, "run_times": ["placing of the adsorbate's starts, by geometry alone: 6 s on 4 vCPUs (Intel Xeon).", "relaxations with a learned potential, and not DFT, 2 runs (128 atoms): 2 to 60 s each on one shared H100.", "anneals by molecular dynamics, and relaxations with a learned potential, and not DFT, 4 runs (126 to 128 atoms): 32 to 67 s each on one shared H100.", "search for poses with the learned potential PET-MAD-S 1.6.0 and D3 (128 atoms): 1,398 s on 16 vCPUs (AMD EPYC).", "r²SCAN+rVV10 relaxation, with the learned potential PET-MAD choosing the steps, 14 runs (105 to 128 atoms): 43 to 1,261 s each on 16 vCPUs (AMD EPYC, Intel Xeon).", "r²SCAN+rVV10 single point, with a search for lower electronic states, 20 runs (105 to 128 atoms): 87 to 587 s each on 16 vCPUs (AMD EPYC, Intel Xeon).", "r²SCAN+rVV10 relaxation of a molecule in the DFT code, with the learned potential PET-MAD choosing the steps (23 atoms): 43 s on 16 vCPUs (AMD EPYC).", "r²SCAN+rVV10 single point of a molecule in the DFT code, with a search for lower electronic states (23 atoms): 45 s on 16 vCPUs (AMD EPYC).", "search for the step's paths with the learned potential PET-MAD and D3(BJ), 3 runs (128 atoms): 5,010 to 7,554 s each on 32 vCPUs (Intel Xeon).", "first guesses at the step's saddles with the learned potential PET-MAD and D3(BJ), 3 runs (128 atoms): 383 to 681 s each on 16 vCPUs (AMD EPYC).", "searches for saddles and their ends with a learned potential, and not DFT, 9 runs (128 atoms): 22 to 354 s each on one shared H100.", "turning groups about their bonds, with no energies, 3 runs: 2 s each on 4 vCPUs (AMD EPYC).", "checks of the proposed structures with the learned potential PET-MAD and D3(BJ), 3 runs (128 atoms): 234 to 466 s each on 8 vCPUs (AMD EPYC, Intel Xeon).", "r²SCAN+rVV10 search for saddles and their ends in the DFT code, with the learned potential PET-MAD choosing the steps, 3 runs (128 atoms): 2,871 to 10,693 s each on 32 vCPUs (Intel Xeon).", "r²SCAN+rVV10 relaxation of a molecule in the DFT code, with the learned potential PET-MAD choosing the steps (2 atoms): 13 s on 8 vCPUs (AMD EPYC).", "r²SCAN+rVV10 single point of a molecule in the DFT code, with a search for lower electronic states (2 atoms): 12 s on 8 vCPUs (AMD EPYC).", "rev-vdW-DF2 single point of a molecule in the DFT code, with a search for lower electronic states (23 atoms): 19 s on 16 vCPUs (AMD EPYC).", "optB88-vdW single point of a molecule in the DFT code, with a search for lower electronic states (23 atoms): 19 s on 16 vCPUs (AMD EPYC).", "HSE06-D3(BJ) single point of a molecule in the DFT code, with a search for lower electronic states (23 atoms): 10 s on one H200.", "rev-vdW-DF2 single point of a molecule in the DFT code, with a search for lower electronic states (2 atoms): 33 s on 8 vCPUs (Intel Xeon).", "optB88-vdW single point of a molecule in the DFT code, with a search for lower electronic states (2 atoms): 31 s on 8 vCPUs (Intel Xeon).", "HSE06-D3(BJ) single point of a molecule in the DFT code, with a search for lower electronic states (2 atoms): 34 s on 8 vCPUs (Intel Xeon).", "rev-vdW-DF2 single point, with a search for lower electronic states, 2 runs (105 to 128 atoms): 56 to 60 s each on 16 vCPUs (AMD EPYC).", "optB88-vdW single point, with a search for lower electronic states, 2 runs (105 to 128 atoms): 58 to 71 s each on 16 vCPUs (AMD EPYC).", "HSE06-D3(BJ) single point, with a search for lower electronic states (105 atoms): 19 s on one H200.", "rev-vdW-DF2 single points on 4 structures in the DFT code, with a search for lower electronic states (128 atoms): 232 s on 16 vCPUs (AMD EPYC).", "optB88-vdW single points on 4 structures in the DFT code, with a search for lower electronic states (128 atoms): 390 s on 16 vCPUs (Intel Xeon).", "HSE06-D3(BJ) single points on 4 structures in the DFT code, with a search for lower electronic states (128 atoms): 5,197 s on 16 vCPUs (Intel Xeon).", "rev-vdW-DF2 single points on 5 structures in the DFT code, with a search for lower electronic states (128 atoms): 889 s on 16 vCPUs (Intel Xeon).", "optB88-vdW single points on 5 structures in the DFT code, with a search for lower electronic states (128 atoms): 269 s on 16 vCPUs (AMD EPYC).", "HSE06-D3(BJ) single points on 5 structures in the DFT code, with a search for lower electronic states (128 atoms): 2,148 s on 16 vCPUs (AMD EPYC).", "rev-vdW-DF2 single points on 3 structures in the DFT code, with a search for lower electronic states (128 atoms): 214 s on 16 vCPUs (Intel Xeon).", "optB88-vdW single points on 3 structures in the DFT code, with a search for lower electronic states (128 atoms): 491 s on 16 vCPUs (Intel Xeon).", "HSE06-D3(BJ) single points on 3 structures in the DFT code, with a search for lower electronic states (128 atoms): 3,030 s on 16 vCPUs (Intel Xeon).", "r²SCAN+rVV10 force constants by finite differences in the DFT code, 27 runs (23 to 128 atoms): 192 to 2,240 s each on 16 vCPUs (AMD EPYC, Intel Xeon).", "r²SCAN+rVV10 force constants by finite differences in the DFT code (105 atoms): 232 s on 32 vCPUs (Intel Xeon).", "HSE06-D3(BJ) single point, with a search for lower electronic states (128 atoms): 1,731 s on 16 vCPUs (Intel Xeon).", "r²SCAN+rVV10 force constants by finite differences in the DFT code (2 atoms): 192 s on 8 vCPUs (Intel Xeon)."]}